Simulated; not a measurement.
{"formula": "Ti3NbIr", "space_group": "P-1", "property": "relaxed structure and formation energy", "method": {"name": "r²SCAN", "program": "dft", "known_error": "On alloys and other crystals with few anions or none in our tests, it missed measured formation enthalpies by 0.05 eV per atom and volumes by 1.5% on average. Its competing phases and elements may have used any of our builds. Put on one zero, their energies agreed within 0.13 meV per atom in nine of ten, but about one magnetic run in fifty ended in another state."}, "notes": ["A learned potential took the relaxation's first steps, and DFT finished it. No distortion of lower symmetry was looked for, except any that an order of spins or orbitals brings, so the crystal may be unstable against one.", "The values with spin–orbit coupling rest on a further run, with no atom moved. All the others leave it out.", "The hull is built from a list of measured and predicted phases of these elements, in the same method. Most of those were relaxed by a learned potential and then loosely by DFT, which in a few left the potential's cell as it was.", "In our tests the cohesive energies of 22 transition metals missed by 0.4 eV per atom on average, and a compound carries its elements' errors in proportion.", "The states at the Fermi level are averaged over about 0.1 eV.", "A label such as Ti1 counts that element's sites, in the structure's order.", "The formation energy is relative to ω-Ti (lower in r²SCAN than its usual form), bcc Nb and fcc Ir.", "Our list of phases has no other structure of this formula, so none was compared."], "values": {"formation_energy_eV_per_atom": -0.428, "energy_above_hull_meV_per_atom": 63, "cohesive_energy_eV_per_atom": 5.95, "band_gap_eV": 0.0, "states_at_fermi_level_per_eV_per_atom": 1.02, "unenhanced_sommerfeld_coefficient_mJ_per_K2_per_mol_of_atoms": 2.4, "density_g_per_cm3": 8.81, "volume_Å3_per_atom": 16.16, "magnetic_order": "none", "formation_energy_with_spin_orbit_eV_per_atom": -0.43, "band_gap_with_spin_orbit_eV": 0.0, "states_at_fermi_level_with_spin_orbit_per_eV_per_atom": 1.02, "dimensions_of_bonding": 3, "is_polar": false, "nearest_neighbours_Å": {"Ti–Ir": 2.6, "Ti–Nb": 2.71}, "neighbours": {"Ti1": "3 Ir (1 at 2.60, 1 at 3.24 and 1 at 3.28 Å), 3 Nb (1 at 2.71, 1 at 2.79 and 1 at 3.20 Å) and 8 Ti at 2.74 to 3.25 Å", "Ti2": "4 Ir (1 at 2.68, 1 at 2.69 and 2 at 3.27 Å), 6 Ti at 2.79 to 3.15 Å and 4 Nb (2 at 2.80 to 2.81 and 2 at 3.15 to 3.17 Å)", "Ti3": "3 Ir (1 at 2.65, 1 at 2.71 and 1 at 3.29 Å), 8 Ti at 2.74 to 3.15 Å and 3 Nb (1 at 2.77, 1 at 3.16 and 1 at 3.20 Å)", "Nb": "10 Ti (5 at 2.71 to 2.81 and 5 at 3.15 to 3.20 Å), 3 Ir (1 at 2.78, 1 at 2.79 and 1 at 2.83 Å) and 1 Nb at 3.18 Å", "Ir": "10 Ti (5 at 2.60 to 2.71 and 5 at 3.24 to 3.29 Å), 3 Nb (1 at 2.78, 1 at 2.79 and 1 at 2.83 Å) and 1 Ir at 3.21 Å"}, "lowest_mixture_of_other_formulas": [{"formula": "Ti3Ir", "space_group": "Pm-3n", "share_of_atoms": 0.8, "formation_energy_eV_per_atom": -0.614, "structure_is_from": "the Materials Project"}, {"formula": "Nb", "share_of_atoms": 0.2}], "energy_above_that_mixture_meV_per_atom": 63}, "structure": {"cell": {"a": 5.264, "b": 5.262, "c": 6.974, "alpha": 78.82, "beta": 68.7, "gamma": 63.99}, "sites": [["Ti", "2i", 0.2333, 0.4792, 0.1099], ["Ti", "2i", 0.2398, 0.2412, 0.5022], ["Ti", "2i", 0.2653, 0.0432, 0.9035], ["Nb", "2i", 0.2483, 0.649, 0.7028], ["Ir", "2i", 0.2544, 0.8508, 0.295]], "relaxed_in": "r²SCAN", "before_relaxation": {"source": "a calculated one from the Alexandria database", "space_group": "P-1", "cell": {"a": 5.271, "b": 5.277, "c": 6.983, "alpha": 78.77, "beta": 68.8, "gamma": 64.27}, "sites": [["Ti", "2i", 0.2337, 0.4756, 0.1092], ["Ti", "2i", 0.2404, 0.2424, 0.5028], ["Ti", "2i", 0.2649, 0.0429, 0.9034], ["Nb", "2i", 0.249, 0.6494, 0.7026], ["Ir", "2i", 0.2542, 0.851, 0.2944]]}}, "notes_on_the_results": {"notes": ["No lower state came from starting with parallel or opposed spins."]}, "run_times": {"relaxation_and_ground_state": ["The learned potential PET-MAD, first guess at the structure, which DFT may not use (10 atoms): 10 s on 4 vCPUs (AMD EPYC).", "r²SCAN single point (10 atoms, 60 k-points, spin-polarised): 25 s on 4 vCPUs (AMD EPYC).", "r²SCAN single point, 20 runs: from 8 s (10 atoms, 252 k-points, light settings) to 39 s (20 atoms, 126 k-points, spin-polarised, light settings) on 16 vCPUs (AMD EPYC), summing to 6.9 min.", "r²SCAN relaxation (10 atoms, 245 k-points, 7 steps): 26 s on 16 vCPUs (AMD EPYC).", "r²SCAN single point with band energies (10 atoms, 280 k-points, bands at 725 k-points): 24 s on 16 vCPUs (AMD EPYC).", "r²SCAN single point with density of states (10 atoms, 120 k-points, 960-point k-mesh for the density of states): 15 s on 16 vCPUs (AMD EPYC).", "r²SCAN+SOC single point with density of states (10 atoms, 120 k-points, 960-point k-mesh for the density of states): 63 s on 16 vCPUs (AMD EPYC).", "Together these used 2.5 vCPU-hours."]}}